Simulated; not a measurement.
{"formula": "Cu2ZnGeS4", "space_group": "I-4", "property": "relaxed structure and ground state", "method": {"name": "optB86b-vdW", "program": "VASP 6.6.1", "in_general": "The crystal is relaxed with density functional theory in VASP, a plane-wave PAW code, using optB86b-vdW, a nonlocal van der Waals functional, with spin. DFT starts from a learned potential's guess (PET-MAD or PET-OMat) where that lies near the starting structure, and from the starting structure too where the guess goes far. A few collinear magnetic orders are tried wherever a moment survives, and the relaxation keeps the starting symmetry unless such an order lowers it. All this is at 0 K, for perfectly ordered crystals, without zero-point energy, spin–orbit coupling or a Hubbard U. VASP gives the energies, forces and stresses, and our own optimiser moves the atoms and the cell, with the stress corrected for the finite cutoff."}, "structure": {"cell": {"a": 5.324, "c": 10.566}, "sites": [["Cu", "2a", 0, 0, 0], ["Cu", "2c", 0, 0.5, 0.25], ["Zn", "2b", 0, 0, 0.5], ["Ge", "2d", 0, 0.5, 0.75], ["S", "8g", 0.2436, 0.2481, 0.8734]], "relaxed_in": "optB86b-vdW", "starting_structure": "a calculated one from the Materials Cloud three-dimensional crystals database, as copied in the data set Massive Atomic Diversity", "before_relaxation": {"space_group": "I-4", "cell": {"a": 5.267, "c": 10.484}, "sites": [["Cu", "2a", 0, 0, 0], ["Cu", "2c", 0, 0.5, 0.25], ["Zn", "2b", 0, 0, 0.5], ["Ge", "2d", 0, 0.5, 0.75], ["S", "8g", 0.2442, 0.2461, 0.8736]]}}, "values": {"volume_Å3_per_atom": 18.72, "density_g_per_cm3": 4.36, "formation_energy_eV_per_atom": -0.491, "band_gap_eV": 0.56, "least_direct_gap_eV": 0.56, "magnetic_order": "none"}, "notes_on_the_results": {"notes": ["Relaxed Cu₂ZnGeS₄: space group I-4, 8 atoms in the primitive cell, 18.72 Å³ per atom, 4.36 g/cm³", "Neighbours: Cu1 has 4 S at 2.28 Å [CuS₄ tetrahedron]. Cu2 has 4 S at 2.30 Å [CuS₄ tetrahedron]. Zn has 4 S at 2.33 Å [ZnS₄ tetrahedron]. Ge has 4 S at 2.28 Å [GeS₄ tetrahedron]. S has 1 Ge at 2.28 Å, 2 Cu at 2.28 and 2.30 Å and 1 Zn at 2.33 Å. The shortest Cu–Cu distance is 3.75 Å, Cu–Zn 3.75 Å, Cu–Ge 3.75 Å and Zn–Ge 3.75 Å.", "Formation energy: −0.491 eV per atom, from fcc Cu (space group Fm-3m), hcp Zn (space group P6_3/mmc), Ge (space group Fd-3m) and orthorhombic S₈ (space group Fddd).", "Magnetism: no moments survive from a start with parallel spins.", "Band gap (optB86b-vdW): 0.56 eV, direct, at Γ."]}, "run_times": {"this_calculation": ["VASP, optB86b-vdW single point, 2 runs (8 atoms): 36 s (32 k-points, spin-polarised, light settings) and 46 s (128 k-points) on 16 vCPUs (Intel Xeon).", "The learned potential PET-OMat, finite-difference Hessian to precondition DFT's relaxation (8 atoms): 10 s on 4 vCPUs (AMD EPYC).", "VASP, optB86b-vdW relaxation (8 atoms, 75 k-points, 3 steps): 80 s on 16 vCPUs (Intel Xeon).", "VASP, optB86b-vdW single point with band energies (8 atoms, 128 k-points, bands at 129 k-points): 86 s on 16 vCPUs (AMD EPYC).", "Together these used 67 vCPU-minutes."]}}